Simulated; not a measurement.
{"formula": "Ag3NbS4", "space_group": "P-43m", "property": "point defect", "of": {"defect": "interstitial Nb"}, "method": {"name": "r²SCAN+rVV10 supercell at one k-point, searched from several starting structures in PBEsol, corrected for its size, and set against HSE06's band edges", "program": "VASP 6.6.1, with our DFT code for the band edges and the permittivity, and pydefect 0.10.1 for the correction"}, "notes": ["Charges from +3 to −3 were calculated, in a supercell of 48 atoms whose images lie 10.4 Å apart. There, at one mean-value k-point, away from Γ, VASP relaxed 23 defect structures with PBEsol, and then, with r²SCAN+rVV10, the best at each charge that the defect held. A relaxation stops, often at its first step in the second functional, once it is predicted to gain under 4 meV more in the first or 8 meV in the second, and that gain is counted. One that runs out of steps may have up to 50 meV left. The size correction (after Kumagai and Oba) uses a static permittivity of 5.2.", "The remaining notes are on the crystal's structure and ground state.", "r²SCAN+rVV10 puts Cu's and Ag's filled d levels too high, so such a compound's gap is typically 0.6 to 1.1 eV too narrow, and can close."], "caution": "Some of these results are doubtful; see the notes after them.", "values": {"host_band_gap_eV": 2.56, "stable_charges": [2, 1, 0, -1], "further_charges_may_be_stable": true, "transition_levels": [{"charges": "+2/+1", "above_valence_band_eV": 0.49, "below_conduction_band_eV": 2.07}, {"charges": "+1/0", "above_valence_band_eV": 1.68, "below_conduction_band_eV": 0.88}, {"charges": "0/-1", "above_valence_band_eV": null, "below_conduction_band_eV": null}], "formation_energy_with_fermi_level_at_valence_band_top_eV": {"+3": 4.09, "+2": 4.0, "+1": 4.49, "0": 6.17, "-1": null, "-2": 11.38}, "formation_energy_with_fermi_level_in_mid_gap_eV": 5.77, "growth_for_these_energies": {"favours_the_defect": "most", "chemical_potentials_from_elements_at_0_K_eV": {"Nb": -3.24}, "in_equilibrium_with": ["the phases into which the crystal would decompose, in its place", "solid Ag₂S from the Materials Project", "solid AgNbS₃ (structure by analogy)", "solid AgNbS₂ from OQMD"]}, "opposite_growth": {"chemical_potentials_from_elements_at_0_K_eV": {"Nb": -3.7}, "in_equilibrium_with": ["the phases into which the crystal would decompose, in its place", "solid Ag₂S from the Materials Project", "solid AgNbS₃ (structure by analogy)", "solid AgS₂ (structure by analogy)"], "adds_to_formation_energy_eV": 0.46}, "unpaired_electrons": {"+2": 1, "+1": 2, "0": 3, "-1": null}, "capture_of_a_carrier": {"charge_before": 0, "captures": "hole", "zero_phonon_line_eV": 1.68, "relaxation_energy_eV": 0.26, "mean_phonon_energy_meV": 23, "huang_rhys_factor": null, "classical_barrier_to_nonradiative_capture_eV": 1.93, "emission_peak_if_radiative_eV": 1.42, "emission_width_at_300_K_eV": 0.28}}, "structure": {"cell": {"a": 5.988}, "sites": [["Ag", "3c", 0, 0.5, 0.5], ["Nb", "1b", 0.5, 0.5, 0.5], ["S", "4e", 0.2741, 0.2741, 0.2741]], "relaxed_in": "r²SCAN+rVV10", "starting_structure": "a calculated one, made by putting other elements into a structure from the Materials Project or the Crystallography Open Database and relaxing it with the learned potential PET-OMat"}, "ground_state": {"method": "r²SCAN+rVV10", "program": "our DFT code", "energy_above_hull_meV_per_atom": 41, "magnetic_order": "none"}, "notes_on_the_results": {"notes": ["Aligned by the mean electrostatic potential, HSE06's valence-band top lies 0.41 eV below r²SCAN+rVV10's, and its conduction-band bottom 0.31 eV above r²SCAN+rVV10's, whose gap is 1.84 eV with the supercell's settings. Unless it is said below, a deep level stays put while those edges move, so its depth changes by that edge's shift.", "It isn't clear whether one of its orbitals shifts with a band edge from r²SCAN to HSE06, which leaves its acceptor level (between 2.25 and 2.56 eV above the valence-band top) unsettled.", "At a charge of +2, with one unpaired electron and 81% of the atoms' spin on one Nb, it has 5 S at 2.50 to 2.81 Å, 1 Nb at 2.74 Å and 1 Ag at 3.01 Å, and 2 Ag atoms have moved 1.0 to 1.1 Å away from it. At a charge of +1, with two unpaired electrons and 79% of the atoms' spin on one Nb, it has 6 S at 2.64 to 2.99 Å, 1 Nb at 2.72 Å and 3 Ag at 3.13 to 3.22 Å, and 2 Ag atoms have moved 0.7 to 0.9 Å away from it. At a charge of 0, with three unpaired electrons and 55% of the atoms' spin on one Nb, it has 5 S at 2.53 to 2.70 Å and 1 Nb at 2.81 Å, and 2 Ag atoms have moved 0.9 Å away from it. At a charge of −1, with two unpaired electrons and 65% of the atoms' spin on two Nb, it has 6 S at 2.63 to 2.88 Å, 1 Nb at 2.72 Å and 2 Ag at 3.13 to 3.21 Å, and 3 Ag atoms have moved 0.7 to 0.9 Å away from it.", "These energies put the crystal 41 meV per atom above its competing phases of other formulas, so it is taken as level with them, which narrows the chemical potentials' range or fixes them. From its element at 0 K, whatever else that would form, it costs 3.24 eV less.", "At a charge of 0 the defect can capture a hole from the valence-band top, which frees 1.68 eV. The atoms then move, by 7.1 amu^½ Å in mass-weighted distance, and give 0.26 eV to phonons, so the emission peaks at 1.42 eV. Of that relaxation, 0.02 eV is the correction for the cell's size, mostly for the ions' polarisation beyond it. The motion and its forces are only those within the cell. By the forces that set off that motion, the phonons' mean energy is 23 meV, and so the Huang–Rhys factor is 12. That makes the band 0.18 eV wide at half its height in the cold, and 0.28 eV at 300 K. The two states' parabolas cross 1.9 eV up, which is the classical barrier to capture without light. Any error in HSE06's gap passes into these energies. Stiff modes rule the phonons' mean energy, and far softer ones the atoms' motion, so that Huang–Rhys factor can't be trusted. This isn't the light of a transition within Nb's own d or f shells, which wasn't calculated. In our tests in GaN, this method's emission peaks were 0.15 to 0.9 eV too low.", "Where Nb has a partly filled d or f shell, its levels are less sure, since r²SCAN misplaces such a shell. The spin isn't settled, since with no unpaired electrons the charge of −1 lies only about 0.11 eV higher than with two.", "These numbers aren't settled, and are only for information. With the Fermi level at the valence-band top, the formation energy came out at 8.42 eV at a charge of −1. Counted from the valence-band top, the runs put the level (0/−1) at 2.25 eV.", "At a charge of −2, where it isn't stable, the last carriers may be the band's own, which only so small a cell holds near the defect. The size correction reaches 2.5 eV, so the energy at a charge of +3 is less sure. Each charge's spin was chosen at a k-point that splits degenerate levels, and in PBEsol unless another came close there, so a higher one may be the true one. Only its likeliest places were calculated, so a lower one may have been missed. Only the nearest neighbours are listed, so longer bonds may be left out. HSE06 often makes so wide a gap too narrow, by a few tenths of an eV or, in the widest, by over 2 eV, so levels may lie further from one edge or both than is given, and one just inside the true gap may be missed. The edges' error also passes into the formation energies of charged states, and of those with a shallow or localised carrier."], "on_the_method": {"known_error": "This sort of defect wasn't checked systematically, but donors' levels deeper than 0.1 eV were 0.4 eV from measured ones on average, and anion vacancies' 0.6 eV; formation energies were 0.5 eV off for Schottky and Frenkel pairs, nearly all in halides, and a like calculation of neutral oxygen vacancies was 0.8 eV off."}}, "run_times": {"this_property": ["Our DFT code, r²SCAN single point, 2 runs (8 atoms): 8 s (54 k-points) and 12 s (256 k-points) on 4 vCPUs (AMD EPYC).", "Our DFT code, r²SCAN single point with band energies, 2 runs (8 atoms, 54 k-points): 11 s (bands at 19 k-points) and 13 s (bands at 13 k-points) on 4 vCPUs (AMD EPYC).", "Our DFT code, HSE06 single point with band energies (8 atoms, 54 k-points, bands at 2 k-points): 43 s on 16 vCPUs (AMD EPYC).", "Our DFT code, r²SCAN single point with band energies (8 atoms, 5×5×5 k-mesh, bands at 4 k-points): 6 s on 4 vCPUs (Intel Xeon).", "Our DFT code, r²SCAN DFPT Γ-point phonons, permittivity and Born charges with their ground state (8 atoms, 5×5×5 k-mesh, further k-points of its own for the field's response): 26 s on 16 vCPUs (AMD EPYC).", "pydefect, finite-size charge corrections, 31 runs: 2 to 4 s each on 4 vCPUs (AMD EPYC), summing to 85 s.", "Its runs, timed or not, include those on the perfect crystal, and any on an element, but not those behind its hull of competing phases."]}}